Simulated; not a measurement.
{"formula": "Pd3Au2Bi2", "space_group": "C2/m", "property": "Mössbauer parameters", "of": {"nucleus": "197Au"}, "method": {"name": "r²SCAN", "program": "dft", "known_error": "Those of linear gold(I) were 11 to 38% too small, and those of square-planar gold(III) up to 1.9 mm/s off, most of all where the measured one is near zero."}, "notes": ["Spin–orbit coupling is left out, which can move the gradients at and beside Au and Bi. In our tests it moved some heavy elements' by next to nothing, and Bi's in Bi₂Se₃ by over half."], "structure": {"cell": {"a": 8.997, "b": 4.428, "c": 6.985, "beta": 104.05}, "sites": [["Pd", "2a", 0, 0, 0], ["Pd", "4i", 0.2796, 0, 0.83], ["Au", "4i", 0.1445, 0, 0.4184], ["Bi", "4i", 0.4168, 0, 0.2294]], "relaxed_in": "r²SCAN", "starting_structure": "a calculated one from the Alexandria database"}, "values": {"sites": {"Au": {"isomer_shift_mm_per_s": null, "quadrupole_splitting_mm_per_s": -1.21, "Vzz_1e21_V_per_m2": -10.6, "asymmetry": 0.71, "Vzz_axis": "towards a neighbouring Pd"}}}, "ground_state": {"method": "r²SCAN", "program": "dft", "energy_above_hull_meV_per_atom": 75, "magnetic_order": "none"}, "notes_on_the_results": {"notes": ["The parameters are for atoms at rest. Velocities are for the γ ray of 77.3 keV. The splitting has the sign of eQVzz, for the ground level's tabulated quadrupole moment Q of +547 mb (Stone, IAEA, INDC(NDS)-0833, 2021).", "At Au the isomer shift comes out as +0.76 mm/s.", "By Löwdin's projections in the DFT code, Au's d orbitals hold 9.76 electrons, and dxy + dx²−y² − (dxz + dyz)/2 − dz² is −0.01, with z along the axis of Vzz. These counts move charge from anions to cations, so they compare only between sites with like neighbours, and to about 0.03 electron. A positive imbalance makes Vzz more positive, but uneven p orbitals, which aren't counted, often outweigh it.", "The isomer shift is against a source in Pt, from the density at the nucleus by a straight line that is fitted to the measured shifts of 12 sites. It misses those by nearly a fifth of their range, so the shift isn't given as a value.", "The remaining notes are on the crystal's structure and ground state.", "The crystal's relaxation began in space group P-1 with 7 atoms in the primitive cell, and ended within 0.03 Å of the higher symmetry of space group C2/m."]}, "run_times": {"this_property": ["r²SCAN single point with electric field gradients (7 atoms, 3,040 k-points): 2.7 min on 16 vCPUs (Intel Xeon).", "r²SCAN single point with electric field gradients on a coarser k-mesh as a check (7 atoms, 1,560 k-points): 52 s on 16 vCPUs (Intel Xeon).", "r²SCAN single point (7 atoms, 720 k-points): 22 s on 16 vCPUs (AMD EPYC).", "Together these used 62 vCPU-minutes."]}}